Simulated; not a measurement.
{"series": "on α-cristobalite SiO₂(101) with 4.9 single silanols per nm²: first ZrCl₄ binds at O–H and loses Cl as HCl; then H₂O replaces the grafted group's Cl with OH, releasing HCl (three times); and in this step HfL₄ binds at the grafted group's O–H and loses L as HL", "what_changes": "the ligand L", "about": "These values are gathered from the members' own records, and the series may have further members that aren't given here. A pair of members is compared in the methods that have both. The methods disagree on it if two put it in opposite orders, each by more than any stated margin, and it's otherwise too close to tell if one is within that margin. Signs are counted likewise. A percentage is null where the mean size is within the margin. Agreement between methods doesn't show that they're right.", "quantities": [{"quantity": "the barrier from the lowest earlier minimum on the surface to the saddle, in eV", "methods_and_checks": ["Plane-wave PAW DFT on slabs in the DFT code, with no zero-point terms. A learned potential proposed the structures, r²SCAN+rVV10 converged them, and any other method is a single point on those. This sort of step missed our check against measurements. Against 4 measured apparent activation energies, of silanes with silica's OH and of water with Al–CH₃, with zero-point terms added, r²SCAN+rVV10 was off by 0.27 eV on average (31% of their mean size), and too low in 2. On the same structures the error was 0.26 eV (30%) in HSE06-D3(BJ), 0.28 eV (33%) in rev-vdW-DF2, 0.48 eV (56%) in RPBE. Of 5 differences over 0.3 eV between those cases, r²SCAN+rVV10 had the right sign in 3, and was off by 0.45 eV (55%) on average. One reference was measured in supercritical CO₂, and one is our slope through two measured rates. No barrier of a metal precursor, or on a nitride, was checked. As a rough test of energies, one molecule's ligand exchanges in r²SCAN+rVV10 released this share of a whole cycle's measured heat, which includes the film's condensation: 72% for Al₂O₃. RPBE has no dispersion term, so can put a state that dispersion binds, as it does a large adsorbed molecule, far too high. The methods' agreement is therefore also counted without it."], "members": [{"member": "Cl", "note": "Its own record lists a doubt. Its largest rise ends at a product far above its lowest. In such a lowest product the bridging O usually keeps an H, and the graft can gain a further bond to the surface, which the value includes.", "r²SCAN+rVV10": 1.25, "rev-vdW-DF2": 1.12, "ωB97M-V": 1.37}, {"member": "NMe₂", "note": "Its own record lists a doubt. Its largest rise ends at a product far above its lowest. In such a lowest product the bridging O usually keeps an H, and the graft can gain a further bond to the surface, which the value includes.", "r²SCAN+rVV10": 0.15, "HSE06-D3(BJ)": 0.15, "rev-vdW-DF2": 0.09, "RPBE": 0.06, "ωB97M-V": 0.27}]}, {"quantity": "the largest rise on the whole way from the reactants to the products, any desorption included, in eV", "methods_and_checks": ["Plane-wave PAW DFT on slabs in the DFT code, with no zero-point terms. A learned potential proposed the structures, r²SCAN+rVV10 converged them, and any other method is a single point on those. This sort of step missed our check against measurements. Against 4 measured apparent activation energies, of silanes with silica's OH and of water with Al–CH₃, with zero-point terms added, r²SCAN+rVV10 was off by 0.27 eV on average (31% of their mean size), and too low in 2. On the same structures the error was 0.26 eV (30%) in HSE06-D3(BJ), 0.28 eV (33%) in rev-vdW-DF2, 0.48 eV (56%) in RPBE. Of 5 differences over 0.3 eV between those cases, r²SCAN+rVV10 had the right sign in 3, and was off by 0.45 eV (55%) on average. One reference was measured in supercritical CO₂, and one is our slope through two measured rates. No barrier of a metal precursor, or on a nitride, was checked. As a rough test of energies, one molecule's ligand exchanges in r²SCAN+rVV10 released this share of a whole cycle's measured heat, which includes the film's condensation: 72% for Al₂O₃. RPBE has no dispersion term, so can put a state that dispersion binds, as it does a large adsorbed molecule, far too high. The methods' agreement is therefore also counted without it."], "members": [{"member": "Cl", "note": "Its own record lists a doubt. Its largest rise ends at a product far above its lowest. In such a lowest product the bridging O usually keeps an H, and the graft can gain a further bond to the surface, which the value includes.", "r²SCAN+rVV10": 1.45, "HSE06-D3(BJ)": 1.37, "rev-vdW-DF2": 1.22, "ωB97M-V": 1.53}, {"member": "NMe₂", "note": "Its own record lists a doubt. Its largest rise ends at a product far above its lowest. In such a lowest product the bridging O usually keeps an H, and the graft can gain a further bond to the surface, which the value includes.", "r²SCAN+rVV10": 1.47, "HSE06-D3(BJ)": 1.41, "rev-vdW-DF2": 1.33, "RPBE": 0.37, "ωB97M-V": 1.58}]}, {"quantity": "the saddle's energy from the gas, in eV", "methods_and_checks": ["Plane-wave PAW DFT on slabs in the DFT code, with no zero-point terms. A learned potential proposed the structures, r²SCAN+rVV10 converged them, and any other method is a single point on those. This sort of step missed our check against measurements. Against 4 measured apparent activation energies, of silanes with silica's OH and of water with Al–CH₃, with zero-point terms added, r²SCAN+rVV10 was off by 0.27 eV on average (31% of their mean size), and too low in 2. On the same structures the error was 0.26 eV (30%) in HSE06-D3(BJ), 0.28 eV (33%) in rev-vdW-DF2, 0.48 eV (56%) in RPBE. Of 5 differences over 0.3 eV between those cases, r²SCAN+rVV10 had the right sign in 3, and was off by 0.45 eV (55%) on average. One reference was measured in supercritical CO₂, and one is our slope through two measured rates. No barrier of a metal precursor, or on a nitride, was checked. As a rough test of energies, one molecule's ligand exchanges in r²SCAN+rVV10 released this share of a whole cycle's measured heat, which includes the film's condensation: 72% for Al₂O₃. RPBE has no dispersion term, so can put a state that dispersion binds, as it does a large adsorbed molecule, far too high. The methods' agreement is therefore also counted without it."], "members": [{"member": "Cl", "note": "Its own record lists a doubt. Its largest rise ends at a product far above its lowest. In such a lowest product the bridging O usually keeps an H, and the graft can gain a further bond to the surface, which the value includes.", "r²SCAN+rVV10": -0.86, "HSE06-D3(BJ)": -0.81, "rev-vdW-DF2": -0.63, "RPBE": 0.38, "ωB97M-V": -0.82}, {"member": "NMe₂", "note": "Its own record lists a doubt. Its largest rise ends at a product far above its lowest. In such a lowest product the bridging O usually keeps an H, and the graft can gain a further bond to the surface, which the value includes.", "r²SCAN+rVV10": -1.96, "HSE06-D3(BJ)": -1.79, "rev-vdW-DF2": -1.62, "RPBE": 0.29, "ωB97M-V": -1.95}], "agreement": {"margin": 0.03, "all methods but RPBE": {"on_each_member's_sign": {"agree": 2, "disagree": 0}, "on_each_pair's_order": {"agree": 1, "disagree": 0}}, "all methods": {"on_each_member's_sign": {"agree": 0, "disagree": 2}, "on_each_pair's_order": {"agree": 1, "disagree": 0}}, "HSE06-D3(BJ) against r²SCAN+rVV10": {"on_each_member's_sign": {"agree": 2, "disagree": 0}, "on_each_pair's_order": {"agree": 1, "disagree": 0}, "mean_difference": 0.11, "mean_absolute_difference_as_percent_of_the_mean_size": 7.8, "mean_absolute_difference_in_changes_between_members_as_percent_of_their_mean_size": 10.9}, "rev-vdW-DF2 against r²SCAN+rVV10": {"on_each_member's_sign": {"agree": 2, "disagree": 0}, "on_each_pair's_order": {"agree": 1, "disagree": 0}, "mean_difference": 0.285, "mean_absolute_difference_as_percent_of_the_mean_size": 20.2, "mean_absolute_difference_in_changes_between_members_as_percent_of_their_mean_size": 10.0}, "ωB97M-V against r²SCAN+rVV10": {"on_each_member's_sign": {"agree": 2, "disagree": 0}, "on_each_pair's_order": {"agree": 1, "disagree": 0}, "mean_difference": 0.025, "mean_absolute_difference_as_percent_of_the_mean_size": 1.8, "mean_absolute_difference_in_changes_between_members_as_percent_of_their_mean_size": 2.7}, "RPBE against r²SCAN+rVV10": {"on_each_member's_sign": {"agree": 0, "disagree": 2}, "on_each_pair's_order": {"agree": 1, "disagree": 0}, "mean_difference": 1.75, "mean_absolute_difference_as_percent_of_the_mean_size": 123.8, "mean_absolute_difference_in_changes_between_members_as_percent_of_their_mean_size": 91.8}}}, {"quantity": "the adsorption energy, in eV", "methods_and_checks": ["Plane-wave PAW DFT on slabs in the DFT code, with no zero-point terms. A learned potential proposed the structures, r²SCAN+rVV10 converged them, and any other method is a single point on those. This sort of step missed our check against measurements. Against 4 measured apparent activation energies, of silanes with silica's OH and of water with Al–CH₃, with zero-point terms added, r²SCAN+rVV10 was off by 0.27 eV on average (31% of their mean size), and too low in 2. On the same structures the error was 0.26 eV (30%) in HSE06-D3(BJ), 0.28 eV (33%) in rev-vdW-DF2, 0.48 eV (56%) in RPBE. Of 5 differences over 0.3 eV between those cases, r²SCAN+rVV10 had the right sign in 3, and was off by 0.45 eV (55%) on average. One reference was measured in supercritical CO₂, and one is our slope through two measured rates. No barrier of a metal precursor, or on a nitride, was checked. As a rough test of energies, one molecule's ligand exchanges in r²SCAN+rVV10 released this share of a whole cycle's measured heat, which includes the film's condensation: 72% for Al₂O₃. RPBE has no dispersion term, so can put a state that dispersion binds, as it does a large adsorbed molecule, far too high. The methods' agreement is therefore also counted without it."], "members": [{"member": "Cl", "note": "Its own record lists a doubt. Its largest rise ends at a product far above its lowest. In such a lowest product the bridging O usually keeps an H, and the graft can gain a further bond to the surface, which the value includes.", "r²SCAN+rVV10": -2.1, "HSE06-D3(BJ)": -2.09, "rev-vdW-DF2": -1.75, "ωB97M-V": -2.19}, {"member": "NMe₂", "note": "Its own record lists a doubt. Its largest rise ends at a product far above its lowest. In such a lowest product the bridging O usually keeps an H, and the graft can gain a further bond to the surface, which the value includes.", "r²SCAN+rVV10": -2.11, "HSE06-D3(BJ)": -1.95, "rev-vdW-DF2": -1.71, "RPBE": 0.23, "ωB97M-V": -2.21}]}, {"quantity": "the reaction energy, in eV", "methods_and_checks": ["Plane-wave PAW DFT on slabs in the DFT code, with no zero-point terms. A learned potential proposed the structures, r²SCAN+rVV10 converged them, and any other method is a single point on those. This sort of step missed our check against measurements. Against 4 measured apparent activation energies, of silanes with silica's OH and of water with Al–CH₃, with zero-point terms added, r²SCAN+rVV10 was off by 0.27 eV on average (31% of their mean size), and too low in 2. On the same structures the error was 0.26 eV (30%) in HSE06-D3(BJ), 0.28 eV (33%) in rev-vdW-DF2, 0.48 eV (56%) in RPBE. Of 5 differences over 0.3 eV between those cases, r²SCAN+rVV10 had the right sign in 3, and was off by 0.45 eV (55%) on average. One reference was measured in supercritical CO₂, and one is our slope through two measured rates. No barrier of a metal precursor, or on a nitride, was checked. As a rough test of energies, one molecule's ligand exchanges in r²SCAN+rVV10 released this share of a whole cycle's measured heat, which includes the film's condensation: 72% for Al₂O₃. RPBE has no dispersion term, so can put a state that dispersion binds, as it does a large adsorbed molecule, far too high. The methods' agreement is therefore also counted without it."], "members": [{"member": "Cl", "note": "Its own record lists a doubt. Its largest rise ends at a product far above its lowest. In such a lowest product the bridging O usually keeps an H, and the graft can gain a further bond to the surface, which the value includes.", "HSE06-D3(BJ)": -1.36, "rev-vdW-DF2": -1.12, "RPBE": -0.43, "ωB97M-V": -1.39}, {"member": "NMe₂", "note": "Its own record lists a doubt. Its largest rise ends at a product far above its lowest. In such a lowest product the bridging O usually keeps an H, and the graft can gain a further bond to the surface, which the value includes.", "HSE06-D3(BJ)": -2.25, "rev-vdW-DF2": -1.98, "RPBE": -0.87, "ωB97M-V": -2.5}]}]}